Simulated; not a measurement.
{"formula": "Rb3MgCd2Br9", "space_group": "P-3m1", "property": "Bader charges", "method": {"name": "r²SCAN+rVV10, with Bader's analysis of the density", "program": "our DFT code", "known_error": "In our tests on over 100 crystals, our DFT code's and VASP's mean charges of an element differed by 0.01 e in the median, and by about 0.3 e at most, in perchlorates, where our DFT code's match a calculation with all the electrons."}, "notes": ["Sites are numbered by element in the order of the structure's list, and are given only where an element's atoms differ by 0.05 e or more.", "A Bader charge is not an oxidation state: in a salt it's usually smaller, and in an alloy it also counts how the atoms share the space.", "Our own script averages the atoms' charges, and gives any maximum of the density on a bond between two like atoms of a non-metal or metalloid to those atoms.", "The remaining notes are on the crystal's structure and ground state.", "The gap of a halide in r²SCAN+rVV10 is typically 25 to 35% too narrow, by our tests."], "structure": {"cell": {"a": 7.644, "c": 9.365}, "sites": [["Rb", "1a", 0, 0, 0], ["Rb", "2d", "1/3", "2/3", 0.3314], ["Mg", "1b", 0, 0, 0.5], ["Cd", "2d", "1/3", "2/3", 0.8281], ["Br", "3e", 0.5, 0, 0], ["Br", "6i", 0.1635, 0.8365, 0.6627]], "relaxed_in": "r²SCAN+rVV10", "starting_structure": "a calculated one from the Alexandria database"}, "values": {"mean_charges_e": {"Rb": 0.88, "Mg": 1.72, "Cd": 1.11, "Br": -0.73}, "charges_of_unlike_sites_e": {"Br1": -0.67, "Br2": -0.77}, "mean_basin_volumes_Å3": {"Rb": 30.6, "Mg": 5.8, "Cd": 16.2, "Br": 38.2}}, "ground_state": {"method": "r²SCAN+rVV10", "program": "our DFT code", "energy_above_hull_meV_per_atom": 43, "magnetic_order": "none"}, "run_times": {"this_property": ["Our DFT code, r²SCAN+rVV10 single point with Bader charges (15 atoms, 100 k-points): 75 s on 4 vCPUs (Intel Xeon)."]}}